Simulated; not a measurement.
{"material": "amorphous N₅₅Si₄₀H₅ at 2.577 g/cm³", "nominal_atomic_percent": {"H": 5.0, "N": 55.0, "Si": 40.0}, "how_its_cells_were_made": "Learned potentials (NEPs) cooled 6 melts of about 104 atoms (starting temperature 4000 K) at 8.8 to 35 K/ps, at the stated density. Of several coolings of each, the amorphous one of lowest energy was annealed by the learned potential PET-MAD. The amorphous ones were 6 from the NEP fitted to PBEsol. VASP, in r²SCAN+rVV10 without spin, then relaxed each glass's atoms at 0 K. Springs hindered gas molecules from forming while it was hot. The density is an input. So fast a quench leaves far more dangling bonds than a real film has, and the composition may really crystallise or unmix.", "cell": "Number 4 of 6. One cell's values scatter about the glass's.", "atoms_in_the_cell": {"H": 6, "N": 58, "Si": 42}, "structure": {"method": "A learned potential's quench, last relaxed in r²SCAN+rVV10 by our DFT code.", "cubic_cell_side_angstrom": 10.879, "positions_angstrom": {"H": [[1.08, 6.79, 1.83], [2.07, 9.25, 10.83], [8.07, 10.79, 4.87], [2.15, 4.79, 2.76], [5.98, 8.06, 5.08], [0.85, 10.18, 1.99]], "N": [[10.47, 3.71, 0.52], [4.59, 5.72, 4.57], [5.1, 2.96, 3.26], [4.91, 3.05, 5.87], [0.73, 6.08, 10.07], [6.24, 1.22, 8.71], [4.63, 3.36, 8.5], [2.88, 7.88, 3.33], [8.41, 6.56, 2.8], [2.49, 2.24, 7.2], [0.08, 6.66, 1.72], [2.54, 7.5, 8.67], [2.45, 8.45, 0.45], [9.12, 2.65, 5.31], [1.83, 4.34, 1.9], [4.48, 9.97, 2.12], [2.22, 3.37, 10.15], [1.02, 3.52, 5.1], [6.95, 9.67, 2.4], [0.67, 9.24, 5.3], [8.24, 8.31, 0.38], [9.17, 1.49, 7.77], [8.86, 5.55, 0.06], [2.77, 1.43, 4.42], [7.46, 3.59, 7.37], [8.08, 2.84, 9.98], [3.44, 5.9, 10.85], [9.54, 8.7, 3.24], [4.44, 3.31, 0.54], [6.21, 6.87, 9.96], [7.37, 3.87, 1.66], [6.07, 10.11, 10.46], [5.39, 8.32, 4.3], [0.56, 1.84, 2.48], [7.51, 8.8, 8.53], [9.87, 4.21, 3.14], [3.62, 0.92, 9.48], [6.34, 1.35, 0.9], [3.2, 5.2, 6.94], [5.24, 6.72, 1.92], [8.99, 10.67, 5.29], [0.45, 6.29, 7.26], [5.51, 0.37, 4.49], [0.35, 6.79, 4.47], [1.77, 10.31, 2.4], [0.58, 1.31, 9.3], [8.61, 0.12, 10.07], [10.3, 4.0, 8.73], [9.44, 5.06, 5.73], [10.24, 9.79, 7.95], [0.4, 0.91, 6.14], [2.15, 10.25, 7.64], [7.14, 4.44, 4.44], [9.28, 7.95, 6.11], [9.17, 6.91, 8.77], [4.72, 9.3, 8.33], [2.83, 7.64, 6.18], [5.56, 6.97, 7.08]], "Si": [[0.28, 3.43, 2.17], [8.54, 3.89, 0.36], [8.83, 3.05, 8.39], [3.85, 2.63, 9.9], [5.94, 7.91, 8.38], [8.11, 8.37, 2.19], [9.77, 9.19, 4.88], [9.06, 8.4, 7.77], [10.53, 5.79, 8.69], [3.15, 8.83, 7.75], [2.11, 6.46, 7.34], [7.69, 9.53, 10.12], [0.53, 3.03, 9.84], [8.14, 4.82, 3.0], [5.9, 10.52, 1.25], [7.27, 1.3, 10.21], [2.25, 7.03, 10.29], [9.57, 1.22, 6.08], [4.55, 1.7, 4.44], [1.6, 2.09, 5.68], [4.56, 7.07, 3.43], [10.33, 3.82, 4.81], [4.33, 6.37, 6.18], [10.08, 7.02, 3.12], [8.11, 3.97, 5.79], [5.57, 9.86, 3.58], [1.72, 7.95, 4.7], [2.94, 4.31, 0.59], [10.25, 6.52, 5.9], [5.82, 2.88, 1.64], [5.04, 6.51, 0.33], [9.91, 0.39, 8.87], [5.08, 10.82, 9.15], [3.62, 3.54, 7.12], [8.06, 6.91, 10.2], [6.01, 2.69, 7.74], [0.67, 10.18, 6.73], [1.78, 0.98, 3.09], [10.56, 5.61, 0.46], [2.96, 9.11, 2.04], [5.44, 4.18, 4.46], [2.18, 0.96, 8.43]]}}, "density": {"method": "It's an input.", "g_per_cm3": 2.58}, "pressure": {"method": "The static pressure at that density, in r²SCAN+rVV10 by our DFT code.", "known_error": "It was within 1.5 GPa of VASP's in 19 films. It depends on the quench, and isn't a prediction of a deposited film's stress.", "caution": "Some of these results are doubtful; see the notes after them.", "gpa": -10.3, "notes_on_the_results": {"caution": ["At this density the quenched network is strongly stretched, so the values below aren't those of a film that is free of stress."]}}, "thermal_conductivity": {"method": "Calculated by the harmonic theory of Allen and Feldman, in r²SCAN+rVV10 without spin, by our plane-wave PAW DFT code. That relaxed the cell's atoms again at its volume, to 0.003 eV/Å, and found its force constants by perturbation theory, at 500 eV and the k-point (¼, ¼, ¼). They were interpolated to 4×4×4 wavevectors, with the long-ranged forces of the Born charges. A mode's diffusivity sums its couplings to the others by the heat flux, and we gave that sum's delta function a Gaussian's standard deviation of 1.7 meV, which is four spacings of the lower half of the modes. The modes have Bose–Einstein statistics, and the structure is frozen at every temperature. Anharmonicity, the long free paths of sound waves, any electrons' heat and a film's interfaces are left out.", "known_error": "It failed its check, and can read far too low. For 17 films of silicon nitride, silicon and carbon at room temperature, it gave a median 0.7 of the measured value, and 0.4 to 1.0 for eight in ten. It told them apart no better than one constant does. Hydrogenated silicon came out at a third of the measured value, and a bulk diamond-like carbon at under a tenth. Three carbon films read 0.8 to 1.5 at room temperature, and 0.4 to 0.9 at 100 K.", "cautions": ["Some of these results are doubtful; see the notes after them."], "at_300_k_w_per_m_k": 1.23, "along_x_y_and_z_at_300_k_w_per_m_k": [1.24, 1.26, 1.21], "by_temperature_w_per_m_k": {"100 K": 0.455, "150 K": 0.732, "200 K": 0.949, "250 K": 1.11, "300 K": 1.23, "400 K": 1.4, "500 K": 1.5, "600 K": 1.56}, "notes_on_the_results": {"cautions": ["In this cell, halving or doubling the Gaussian changes the value at 100 K by 18%."]}}, "dielectric_response": {"method": "Perturbation theory in r²SCAN+rVV10 by our DFT code, on a shifted 2×2×2 mesh, with the ions' part from the harmonic modes at Γ. One soft mode can dominate that part in a cell.", "known_error": "These weren't checked against measurements, and defect levels in a quenched cell's gap can inflate them. In 16 cells the electronic constant was a median 7% above that of a method in VASP, and the static one 11%.", "electronic_dielectric_constant": 3.86, "static_dielectric_constant": 8.03, "mean_born_charges_e": {"H": 0.33, "N": -2.38, "Si": 3.24}}, "run_times": ["r²SCAN+rVV10 relaxation, perturbation theory with a field and Allen–Feldman sums in our DFT code (106 atoms): 657 s on 16 vCPUs (AMD EPYC)."]}